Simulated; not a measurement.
{"formula": "Mn2PtSb6", "space_group": "P-31m", "property": "Mössbauer parameters", "of": {"nucleus": "121Sb"}, "method": {"name": "r²SCAN", "program": "dft", "known_error": "In our tests its isomer shifts missed 16 measured ones by 0.5 mm/s on average, and its quadrupole couplings missed 83 measured ones of various elements, three of them Sb's, by 10% in the median."}, "notes": ["The parameters are for atoms at rest. Velocities are for the γ ray of 37.13 keV. The coupling is eQVzz, for the ground level's tabulated quadrupole moment Q of −543 mb (Stone, IAEA, INDC(NDS)-0833, 2021).", "The hyperfine field rests on the calculated magnetic order, leaves out its orbital and dipolar parts, and isn't given as a value. At Sb in Pd₂MnSb it was 15% too large (Phys. Rev. C 13, OSTI 7362589).", "The isomer shift is against InSb, from the density at the nucleus by a straight line that is fitted to the measured shifts of 16 sites. In our tests that line put InSb itself at +0.47 mm/s, and not at zero. How well it ranks similar crystals hasn't been tested.", "Spin–orbit coupling is left out, which can move the gradients at and beside Pt and Sb. In our tests it moved some heavy elements' by next to nothing, and Bi's in Bi₂Se₃ by over half.", "The gradients are those of the magnetic state, whose order, uneven filling of the orbitals or slight distortion can give a site a gradient or an asymmetry that the structure's symmetry forbids.", "Where the asymmetry is near 1, the signs and Vzz's axis say little.", "The remaining notes are on the crystal's structure and ground state.", "r²SCAN can give a metal moments that are too large, or that the real one lacks, and can choose the wrong order."], "structure": {"cell": {"a": 6.813, "c": 5.404}, "sites": [["Mn", "2c", "1/3", "2/3", 0], ["Pt", "1b", 0, 0, 0.5], ["Sb", "6k", 0.3595, 0, 0.283]], "relaxed_in": "r²SCAN", "starting_structure": "a calculated one from the Alexandria database"}, "values": {"sites": {"Sb": {"isomer_shift_mm_per_s": -0.79, "quadrupole_coupling_mm_per_s": -7.48, "Vzz_1e21_V_per_m2": 17.1, "asymmetry": 0.83, "Vzz_axis": "at 78° to its shortest bond (to Mn)", "contact_hyperfine_field_T": null}}}, "ground_state": {"method": "r²SCAN", "program": "dft", "energy_above_hull_meV_per_atom": 137, "magnetic_order": "antiferromagnetic"}, "notes_on_the_results": {"notes": ["At Sb the calculation gives a contact hyperfine field of size 13.2 T.", "By Löwdin's projections, Sb's valence shell holds 1.76 s and 3.43 p electrons, of which the p orbital along the axis of Vzz holds 1.04 electrons, and the two across it 1.19 each on average. These counts move charge from anions to cations, so they compare only between sites with like neighbours, and to about 0.03 electron. In our tests an imbalance of under 0.2 electron followed the gradient poorly. In a few test crystals an s electron was worth about −19 mm/s of shift, and a p electron +1."]}, "run_times": {"this_property": ["r²SCAN single point with electric field gradients, 2 runs (18 atoms, spin-polarised): 31 s (600 k-points) and 31 s (320 k-points) on 16 vCPUs (AMD EPYC).", "r²SCAN single point (18 atoms, 320 k-points, spin-polarised): 32 s on 16 vCPUs (AMD EPYC).", "Together these used 25 vCPU-minutes."]}}